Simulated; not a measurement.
{"molecule": "WF5", "what": "How tungsten pentafluoride ionises, takes up an electron and breaks into ions, in the gas", "formula": "F5W", "about": "Each species is calculated as one molecule in vacuum, in its lowest form found. Molecules are chosen to fill series, and some have never been made.", "series": ["The ions of MF5, in the gas", "The ions of WF4X, in the gas", "The ions of WX5, in the gas", "The ions of WH₅₋ₙFₙ, in the gas", "The ions of WFₙ, in the gas", "The ions of WF₅₋ₙClₙ, in the gas", "Ions by the loss of F from MF5, in the gas", "Ions by the loss of F from WF4X, in the gas", "Ions by the loss of X from WF4X, in the gas", "Ions by the loss of X from WX5, in the gas", "Ions by the loss of F from WH₅₋ₙFₙ, in the gas", "Ions by the loss of F from WFₙ, in the gas", "Ions by the loss of F from WF₅₋ₙClₙ, in the gas"], "method": {"program": "PySCF 2.15.1, with density fitting. Our own code converges most of its orbitals, by direct minimisation, moves the atoms, and does some of its sums in a faster order.", "structures": "Relaxed in ωB97X-D3(BJ) and def2-TZVP (def2-SVP on C and H past 12 atoms), with core potentials beyond Kr, and with diffuse s and p functions for an anion. Differences of its forces gave the harmonic vibrations. Hirshfeld's charges and spins rest on spherical, spin-restricted Hartree–Fock atoms in their ground configurations, with fractional fillings.", "search": "A neutral's shapes, conformers and spins were searched with the learned potential OrbMol-v2, and then with DFT. Each ion was relaxed in its likely spins, first in def2-SVP, from the neutral's structure, from forms that the potential proposed and, with up to 8 atoms, from stretched and bent ones. It's the lowest form that any start reached, even if its bonds changed. Other isomers weren't searched for, and may lie lower.", "energies": "Differences of single points on those structures, with all electrons and scalar relativity (X2C), in x2c-TZVPPall with diffuse s, p and d functions (on H, x2c-TZVPall with a diffuse s). Each electronic state is the lowest found in ωB97X-D3(BJ), and the other methods start from it. Open shells are unrestricted, and so is a singlet where that was found to lower it. The main method is ωB97M-V, whose VV10 term is added after convergence, and B2GP-PLYP is a double hybrid. Each species has the spin that is lowest in ωB97M-V, unless all three other functionals put another lower. PBE0, and r²SCAN more so, tend to spread a hole or an extra electron too widely, which makes such ions too stable. An anion counts only if it holds its electron, in ωB97M-V and at its own structure, since the energy of one that doesn't depends on the basis.", "CCSD(T)": "On BHandHLYP's determinant of the same state, in x2c-QZVPPall with diffuse s to f functions (on H, x2c-TZVPPall with diffuse s and p). The empty orbitals are cut to the natural ones with fillings over about 10⁻⁴, and MP2 adds the rest. The valence is correlated, with the outer core of groups 1 to 12 and the filled d shell of groups 13 and 14. It isn't extrapolated to a complete basis.", "shared_terms": "Every method's value includes the same spin–orbit shift, from two-component X2C with Boettger's screening, in a split-valence basis, with 30% exact and 70% non-collinear Slater exchange, whose spin part is scaled where a transition metal's spin would otherwise change. In tests that scaling itself lowered a state by up to 0.14 eV (2% of an ionisation energy), and which states had it isn't recorded. The shift can also miss much of a degenerate level's lowering, which matters most in small radicals of heavy metals. Adiabatic values and thresholds are for 0 K, with the same unscaled zero-point energies. Vertical ones have none. An affinity is positive where the anion lies below the neutral.", "neutrals_whose_search_was_refined_in_PBE0-D3(BJ)_in_dft": ["WF5", "WF4"]}, "checks_against_measurements": ["On 24 measured vertical ionisation energies of transition metals' compounds (d⁰ and d¹⁰ halides and oxides, metallocenes and two carbonyls), ωB97M-V is off by a mean of 0.22 eV (2.3%), which passes the limit of 5% that was set beforehand, as do its trends. It had no case like this one, so this counts as unchecked.", "On 23 measured adiabatic ionisation energies of transition metals' compounds (small oxides, carbonyls, Cp compounds and three monofluorides), ωB97M-V is off by a mean of 0.22 eV (2.9%), which passes the limit of 5% that was set beforehand, as do its trends. It had no case like this one, so this counts as unchecked.", "On 36 measured adiabatic electron affinities of transition metals' compounds (mostly oxides and carbonyls, with only two halides), ωB97M-V is off by a mean of 0.20 eV (9.8%), which passes the limit of 12% that was set beforehand, as do its trends. It had no case like this one, so this counts as unchecked.", "On 14 measured vertical detachment energies (two thirds of them of metal halides' closed-shell anions), ωB97M-V is off by a mean of 0.13 eV (2.7%), but that is too few to judge. It gave no value for 1 more. Its mean signed error is -2.0%, and its largest is 0.22 eV. Its differences between related molecules are 17% off, and 5 of the 5 that are clearly not zero have the right sign. The other methods' mean errors are PBE0-D3(BJ) 11.1% on 14, r²SCAN-D4 15.0% on 14, B2GP-PLYP-D3(BJ) 5.4% on 14, CCSD(T) 1.2% on 14.", "On 16 measured thresholds of dissociative ionisation (of halomethanes, three hydrides and three carbonyls), ωB97M-V is off by a mean of 0.25 eV (2.1%), which passes the limit of 3% that was set beforehand, as do its trends. It had no case like this one, so this counts as unchecked.", "Vertical affinities and the other thresholds have no check of their own."], "check_of_the_search": "120 of these molecules, of up to 25 atoms, were drawn at random and calculated again from other starts, with twice the search. Of 63 main-group ones, 59 kept their ionisation energies and adiabatic affinity within 0.05 eV (about 0.5% of an ionisation energy), and in 1 a value changed by over 0.2 eV or only one search found the ion. Of 57 with a transition metal, 54 kept their ionisation energies and adiabatic affinity within 0.05 eV (about 0.5% of an ionisation energy), and in none a value changed by over 0.2 eV or only one search found the ion.", "check_in_a_second_code": "Psi4 1.11 repeated ωB97M-V's single points for 56 small molecules drawn at random, from its own first guess and with no search for the electronic state. Of 99 adiabatic ionisation energies and affinities, 88 agree within 0.02 eV (about 0.2% of an ionisation energy, or 1% of an affinity), and 9 differ by over 0.1 eV. In 8 of those Psi4's total energies are the higher, as they would be if it stopped in a higher state. The median difference is 0.3 meV. ", "ionisation": {"vertical_ionisation_energy": {"eV": {"ωB97M-V": 9.73, "PBE0-D3(BJ)": 9.57, "r²SCAN-D4": 9.14, "B2GP-PLYP-D3(BJ)": 9.43, "CCSD(T)": 9.54}, "agreement": "They agree on its sign, and span 0.59 eV (6% of ωB97M-V's).", "of_which_eV": {"spin–orbit": 0.11}}, "adiabatic_ionisation_energy": {"eV": {"ωB97M-V": 9.18, "PBE0-D3(BJ)": 9.01, "r²SCAN-D4": 8.7, "B2GP-PLYP-D3(BJ)": 8.99, "CCSD(T)": 9.11}, "agreement": "They agree on its sign, and span 0.48 eV (5% of ωB97M-V's).", "of_which_eV": {"zero-point": 0.06, "spin–orbit": 0.07}}, "the_ion's_relaxation_from_the_neutral's_structure_in_ωB97M-V_eV": -0.57, "the_orbital_that_is_emptied_in_ωB97M-V": {"percent_on": {"W 5d": 65, "F 2p": 29, "beyond the free atoms' filled and partly filled shells": 6}, "rms_radius_Å": 1.3, "without_that_electron_it_is_a": "singlet"}}, "attachment": {"vertical_electron_affinity": {"eV": {"ωB97M-V": 1.67, "PBE0-D3(BJ)": 1.56, "r²SCAN-D4": 1.27, "B2GP-PLYP-D3(BJ)": 1.57, "CCSD(T)": 1.67}, "agreement": "They agree on its sign, and span 0.40 eV (24% of ωB97M-V's).", "of_which_eV": {"spin–orbit": -0.01}}, "adiabatic_electron_affinity": {"eV": {"ωB97M-V": 2.35, "PBE0-D3(BJ)": 2.24, "r²SCAN-D4": 2.13, "B2GP-PLYP-D3(BJ)": 2.27, "CCSD(T)": 2.39}, "agreement": "They agree on its sign, and span 0.26 eV (11% of ωB97M-V's).", "of_which_eV": {"zero-point": 0.03, "spin–orbit": -0.06}}, "anion's_vertical_detachment_energy": {"eV": {"ωB97M-V": 3.26, "PBE0-D3(BJ)": 3.16, "r²SCAN-D4": 2.83, "B2GP-PLYP-D3(BJ)": 3.11, "CCSD(T)": 3.21}, "agreement": "They agree on its sign, and span 0.43 eV (13% of ωB97M-V's).", "of_which_eV": {"spin–orbit": -0.05}}, "the_ion's_relaxation_from_the_neutral's_structure_in_ωB97M-V_eV": -0.7, "the_extra_electron's_orbital_in_the_relaxed_anion_in_ωB97M-V": {"percent_on": {"W 5d": 72, "F 2p": 23, "beyond the free atoms' filled and partly filled shells": 5}, "rms_radius_Å": 1.3, "without_that_electron_it_is_a": "doublet"}}, "breaking": {"a_threshold_is": "The least energy that an electron has to bring, for two parts at rest in their lowest forms. An ion can appear later than that, since no barrier or rate of breaking is calculated, and attachment happens only at the molecule's resonances, which aren't calculated either. A negative threshold means that the step gives out energy. To break a bond into neutrals or an ion pair, an electron usually has to excite the molecule first, which can take several eV more than the energy given. Only the breaks that are listed were calculated, and another, such as one within a ligand or the loss of H2 or HX, may need less.", "breaks": [{"parts": [{"species": "WF4", "name": "tungsten tetrafluoride", "spins": {"WF4": "singlet", "WF4⁺": "doublet", "WF4⁻": "doublet"}, "in_ωB97M-V_eV": {"adiabatic ionisation energy": 9.06, "adiabatic electron affinity": 2.03}}, {"species": "F", "name": "fluorine atom", "spins": {"F": "doublet", "F⁺": "triplet", "F⁻": "singlet"}, "in_ωB97M-V_eV": {"adiabatic ionisation energy": 17.43, "adiabatic electron affinity": 3.34}}], "thresholds": [{"bond dissociation energy at 0 K": "WF5 → WF4 + F", "eV": {"ωB97M-V": 4.59, "PBE0-D3(BJ)": 4.69, "r²SCAN-D4": 4.88, "B2GP-PLYP-D3(BJ)": 4.64, "CCSD(T)": 4.54}, "agreement": "They agree on its sign, and span 0.34 eV (7% of ωB97M-V's).", "of_which_eV": {"zero-point": -0.05, "spin–orbit": -0.02}}, {"dissociative ionisation": "e⁻ + WF5 → WF4⁺ + F + 2 e⁻", "eV": {"ωB97M-V": 13.65, "PBE0-D3(BJ)": 13.5, "r²SCAN-D4": 13.57, "B2GP-PLYP-D3(BJ)": 13.6, "CCSD(T)": 13.64}, "agreement": "They agree on its sign, and span 0.15 eV (1% of ωB97M-V's).", "of_which_eV": {"zero-point": -0.03, "spin–orbit": 0.04}, "dissociation_energy_of_WF5⁺_into_these_in_ωB97M-V_eV": 4.47}, {"dissociative ionisation": "e⁻ + WF5 → WF4 + F⁺ + 2 e⁻", "eV": {"ωB97M-V": 22.02, "PBE0-D3(BJ)": 22.13, "r²SCAN-D4": 22.4, "B2GP-PLYP-D3(BJ)": 22.01, "CCSD(T)": 21.87}, "agreement": "They agree on its sign, and span 0.53 eV (2% of ωB97M-V's).", "of_which_eV": {"zero-point": -0.05, "spin–orbit": -0.02}, "dissociation_energy_of_WF5⁺_into_these_in_ωB97M-V_eV": 12.84}, {"dissociative attachment": "e⁻ + WF5 → WF4⁻ + F", "eV": {"ωB97M-V": 2.55, "PBE0-D3(BJ)": 2.71, "r²SCAN-D4": 2.96, "B2GP-PLYP-D3(BJ)": 2.65, "CCSD(T)": 2.49}, "agreement": "They agree on its sign, and span 0.47 eV (18% of ωB97M-V's).", "of_which_eV": {"zero-point": -0.1, "spin–orbit": -0.01}, "dissociation_energy_of_WF5⁻_into_these_in_ωB97M-V_eV": 4.9}, {"dissociative attachment": "e⁻ + WF5 → WF4 + F⁻", "eV": {"ωB97M-V": 1.25, "PBE0-D3(BJ)": 1.47, "r²SCAN-D4": 1.59, "B2GP-PLYP-D3(BJ)": 1.29, "CCSD(T)": 1.2}, "agreement": "They agree on its sign, and span 0.39 eV (31% of ωB97M-V's).", "of_which_eV": {"zero-point": -0.05, "spin–orbit": -0.02}, "dissociation_energy_of_WF5⁻_into_these_in_ωB97M-V_eV": 3.6}, {"ion pair": "e⁻ + WF5 → WF4⁺ + F⁻ + e⁻", "eV": {"ωB97M-V": 10.32, "PBE0-D3(BJ)": 10.28, "r²SCAN-D4": 10.28, "B2GP-PLYP-D3(BJ)": 10.24, "CCSD(T)": 10.29}, "agreement": "They agree on its sign, and span 0.08 eV (1% of ωB97M-V's).", "of_which_eV": {"zero-point": -0.03, "spin–orbit": 0.04}}]}], "notes": ["In ωB97M-V the lowest dissociative ionisation here is e⁻ + WF5 → WF4⁺ + F + 2 e⁻, at 13.65 eV. It's the lowest in the other methods too.", "In ωB97M-V the lowest dissociative attachment here is e⁻ + WF5 → WF4 + F⁻, at 1.25 eV. It's the lowest in the other methods too."]}, "structures": [{"species": "WF5", "spin": "doublet", "⟨S²⟩_in_ωB97M-V": 0.75, "in_ωB97X-D3(BJ)": {"parts": [{"part": "W", "count": 1, "Hirshfeld_charge_e": 0.94, "Hirshfeld_spin": 0.77}, {"part": "F", "count": 2, "distances_Å": {"W–F": 1.834}, "Hirshfeld_charge_e": -0.16, "Hirshfeld_spin": 0.04}, {"part": "F", "count": 2, "distances_Å": {"W–F": 1.888}, "Hirshfeld_charge_e": -0.24, "Hirshfeld_spin": 0.07}, {"part": "F", "count": 1, "distances_Å": {"W–F": 1.814}, "Hirshfeld_charge_e": -0.14, "Hirshfeld_spin": 0.0}], "angles_degrees": {"F–W–F": [90, 109, 125, 126, 180]}, "zero_point_energy_eV": 0.291, "harmonic_wavenumbers_cm⁻¹": "37 108 163 200 210 226 279 644 656 666 745 760", "atoms_Å": "W 0.000 0.000 0.000; F -0.778 -0.636 -1.534; F -0.742 -1.440 0.970; F 1.668 -0.739 0.181; F 0.745 1.434 -0.976; F -0.764 1.176 1.151"}}, {"species": "WF5⁺", "spin": "singlet", "starts_relaxed": {"by the learned potential": 22, "by DFT": 8}, "in_ωB97X-D3(BJ)": {"parts": [{"part": "W", "count": 1, "Hirshfeld_charge_e": 1.29}, {"part": "F", "count": 2, "distances_Å": {"W–F": 1.805}, "Hirshfeld_charge_e": -0.08}, {"part": "F", "count": 3, "distances_Å": {"W–F": 1.779}, "Hirshfeld_charge_e": -0.04}], "angles_degrees": {"F–W–F": [90, 120, 180]}, "zero_point_energy_eV": 0.349, "harmonic_wavenumbers_cm⁻¹": "111 115 227 228 272 324 326 755 793 821 821 842", "atoms_Å": "W 0.000 0.000 0.000; F 0.466 -1.714 0.318; F -1.114 -0.048 1.386; F -0.471 1.713 -0.317; F -0.574 -0.458 -1.620; F 1.689 0.505 0.230"}}, {"species": "WF5⁻", "spin": "triplet", "⟨S²⟩_in_ωB97M-V": 2.0, "spins_relaxed": ["singlet", "triplet"], "electronic_energies_of_other_low_spins_over_this_one_eV": {"singlet": {"ωB97M-V": 0.24, "PBE0-D3(BJ)": 0.27, "r²SCAN-D4": 0.16, "B2GP-PLYP-D3(BJ)": 0.28, "note": "This is a mixture of spins (⟨S²⟩ is 0.89 in ωB97M-V), so the pure singlet's gap may differ much. It's probably about twice as large."}}, "starts_relaxed": {"by the learned potential": 36, "by DFT": 16}, "in_ωB97X-D3(BJ)": {"parts": [{"part": "W", "count": 1, "Hirshfeld_charge_e": 0.54, "Hirshfeld_spin": 1.67}, {"part": "F", "count": 4, "distances_Å": {"W–F": 1.936}, "Hirshfeld_charge_e": -0.32, "Hirshfeld_spin": 0.07}, {"part": "F", "count": 1, "distances_Å": {"W–F": 1.903}, "Hirshfeld_charge_e": -0.28, "Hirshfeld_spin": 0.02}], "angles_degrees": {"F–W–F": [80, 85, 94, 140, 170]}, "zero_point_energy_eV": 0.261, "harmonic_wavenumbers_cm⁻¹": "92 158 160 170 184 276 300 500 552 568 605 642", "atoms_Å": "W 0.000 0.000 0.000; F 0.611 -1.837 -0.015; F -1.549 -0.698 0.856; F -0.888 1.713 0.166; F 0.667 0.372 -1.772; F 1.740 0.713 0.429"}}], "run_times": ["ωB97X-D3(BJ) relaxations of a neutral species, with its vibrations, and its single points in four functionals and with spin–orbit coupling, and its ions at that structure, its Hartree–Fock orbitals and its dipole in small fields, in PySCF (6 atoms): 899 s on 8 vCPUs (AMD EPYC).", "CCSD(T) in a quadruple-zeta basis, in PySCF, 6 runs (6 atoms): 224 to 1,586 s each on 32 vCPUs (AMD EPYC).", "search over the ions' shapes, conformers and spins, with the learned potential OrbMol-v2, 2 runs (5 to 6 atoms): 27 to 31 s each on 4 vCPUs (AMD EPYC).", "ωB97X-D3(BJ) relaxations of a cation, with its vibrations, and its single points in four functionals and with spin–orbit coupling, in PySCF (6 atoms): 441 s on 8 vCPUs (AMD EPYC).", "ωB97X-D3(BJ) relaxations of an anion, with its vibrations, and its single points in four functionals and with spin–orbit coupling, in PySCF (6 atoms): 1,505 s on 8 vCPUs (AMD EPYC).", "ωB97X-D3(BJ) relaxations of a neutral species, with its vibrations, and its single points in four functionals and with spin–orbit coupling, and its ions at that structure, its Hartree–Fock orbitals and its dipole in small fields, in PySCF, 2 runs (1 to 5 atoms): 14 to 669 s each on 4 vCPUs (AMD EPYC).", "CCSD(T) in a quadruple-zeta basis, in PySCF, 6 runs (5 atoms): 199 to 1,438 s each on 16 vCPUs (AMD EPYC, Intel Xeon).", "ωB97X-D3(BJ) relaxations of a cation, with its vibrations, and its single points in four functionals and with spin–orbit coupling, in PySCF, 2 runs (1 to 5 atoms): 10 to 489 s each on 4 vCPUs (AMD EPYC).", "ωB97X-D3(BJ) relaxations of an anion, with its vibrations, and its single points in four functionals and with spin–orbit coupling, in PySCF, 2 runs (1 to 5 atoms): 13 to 1,128 s each on 4 vCPUs (AMD EPYC).", "CCSD(T) in a quadruple-zeta basis, in PySCF, 3 runs (1 atoms): 7 to 8 s each on 4 vCPUs (AMD EPYC)."]}